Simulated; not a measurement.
{"formula": "CdSe", "space_group": "P6_3mc", "property": "an insulator's onset of absorption, refractive index and limiting solar efficiency", "method": {"name": "an absorption spectrum, starting from the crystal as relaxed in r²SCAN+rVV10", "program": "dft", "settings": {"gap": "own", "wavelength": 589, "thickness": 500}, "run_in": "r²SCAN+rVV10", "by_quantity": ["optical gap: r²SCAN+rVV10 with independent particles and r²SCAN+rVV10's gap, where absorption reaches 1 per μm", "birefringence: r²SCAN+rVV10 with independent particles and r²SCAN+rVV10's gap, at long wavelengths; in size", "electronic permittivity: r²SCAN+rVV10 with independent particles and r²SCAN+rVV10's gap; a mean over directions", "refractive index: r²SCAN+rVV10 with independent particles and r²SCAN+rVV10's gap, at long wavelengths; a mean over directions"], "in_general": "Direct transitions are summed as independent particles, usually on r²SCAN's bands, and all are moved by one shift, to the chosen method's least direct gap. Excitons, local fields, phonons and spin–orbit coupling are left out. Abbe numbers are typically a quarter too high, and absorption near the edge is often only half the measured. The DFT code gives the shifted dielectric function and the gap's transitions, from few k-points, since it interpolates by k·p theory. Our own scripts work out the absorption, indices, Kane energy and a film's limiting efficiency under NREL's ASTM G173 spectrum."}, "values": {"photon_energy_at_which_absorption_reaches_1_per_μm_in_eV": 1.15, "height_of_the_onset_of_absorption_above_the_band_gap_in_eV": 0.06, "Kane_energy_of_the_transition_across_the_least_direct_gap_in_eV": 6.68, "spread_of_the_onset_of_absorption_between_polarisations_in_eV": 0.04, "absorption_coefficient_at_589_nm_in_per_μm": 6.2, "limiting_solar_efficiency_of_a_film_500_nm_thick_in_%": 30.4, "refractive_index_at_589_nm": 2.7, "refractive_index_at_589_nm_if_that_lies_below_the_direct_gap": null, "long-wave_refractive_index_by_independent_particles": 2.58, "electronic_permittivity_by_independent_particles": 6.63, "birefringence_at_589_nm": 0.02, "birefringence_at_589_nm_if_that_lies_below_the_direct_gap": null, "long-wave_birefringence_by_independent_particles": 0.01, "Abbe_number": null}, "structure": {"cell": {"a": 4.317, "c": 7.041}, "sites": [["Cd", "2b", "1/3", "2/3", 0], ["Se", "2b", "1/3", "2/3", 0.3759]], "relaxed_in": "r²SCAN+rVV10", "starting_structure": "a measured one from the Crystallography Open Database"}, "notes_on_the_results": {"notes": ["Optical spectrum by independent particles, in the DFT code with r²SCAN+rVV10, without excitons, local fields, phonons or spin–orbit coupling. The least direct gap is the same as in r²SCAN+rVV10, 1.09 eV. That is also its band gap.", "The transition across r²SCAN+rVV10's least direct gap, at Γ, is allowed: its Kane energy 2|p|²/m is 6.68 eV, as a mean over polarisations (10 across c and 0.00 along c). That is summed over the 2 transitions within about 0.03 eV of the lowest. Another strong one lies only 0.05 eV higher, and isn't counted.", "Averaged over polarisations, absorption reaches 1 per μm (10⁴ cm⁻¹) at 1.15 eV, which is 0.06 eV above the band gap of 1.09 eV, and 10 per μm at 2.85 eV. At 589 nm (2.10 eV) it is 6.2 per μm.", "The polarisations' onsets lie close together: their spread, from where one reaches 1 per μm to where all do, is 0.04 eV.", "Up to 8 eV, the mean ε₂ has peaks of 8.1 at 4.3 eV, 9.6 at 6.6 eV and 7.0 at 7.8 eV.", "With the ions held, the mean permittivity is 6.63 in the static limit, for a long-wave index of 2.58 and a birefringence of 0.010. At 589 nm the mean refractive index is 2.70 (2.69 across c and 2.71 along c), with a birefringence of 0.020. That photon's energy lies above the direct gap, so the index there is the real part of a complex one, and can change fast with the wavelength. The mean index rises by 0.0316 from 656 to 486 nm, for an Abbe number of 53.7, which doesn't count, since the crystal absorbs at or near those wavelengths.", "Sunlight (AM1.5G) offers 44.4 mA/cm² above the band gap of 1.09 eV, of which a film 500 nm thick on a mirror, with no reflection at its front, absorbs 41.6. With only the radiative loss of a perfect absorber with that gap, the film's efficiency would be 30.4%."]}, "run_times": {"this_calculation": ["r²SCAN+rVV10 single point with independent-particle optics, 2 runs (4 atoms, 196 k-points): 7 s (1 k-point for the optics, 8 empty bands) and 1.8 min (21 empty bands) on 4 vCPUs (Intel Xeon)."]}}